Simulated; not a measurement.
{"formula": "Nb2PdGa3", "space_group": "P6_3/mmc", "property": "Bader charges", "method": {"name": "r²SCAN, with Bader's analysis of the density", "program": "our DFT code", "known_error": "In our tests on over 100 crystals, our DFT code's and VASP's mean charges of an element differed by 0.01 e in the median, and by about 0.3 e at most, in perchlorates, where our DFT code's match a calculation with all the electrons."}, "notes": ["A Bader charge is not an oxidation state: in a salt it's usually smaller, and in an alloy it also counts how the atoms share the space.", "Our own script averages the atoms' charges, and gives any maximum of the density on a bond between two like atoms of a non-metal or metalloid to those atoms.", "Electrons between the atoms, as in an electride, count as an atom's unless the density has a maximum there."], "structure": {"cell": {"a": 5.171, "c": 7.988}, "sites": [["Nb", "4f", "1/3", "2/3", 0.0726], ["Pd", "2a", 0, 0, 0], ["Ga", "6h", 0.8274, 0.6548, 0.25]], "relaxed_in": "r²SCAN", "starting_structure": "a calculated one from the Alexandria database"}, "values": {"mean_charges_e": {"Nb": 0.76, "Pd": -1.07, "Ga": -0.15}, "mean_basin_volumes_Å3": {"Nb": 16.3, "Pd": 17.8, "Ga": 14.0}}, "ground_state": {"method": "r²SCAN", "program": "our DFT code", "energy_above_hull_meV_per_atom": 0, "magnetic_order": "none"}, "run_times": {"this_property": ["Our DFT code, r²SCAN single point with Bader charges (12 atoms, 700 k-points): 34 s on 4 vCPUs (AMD EPYC)."]}}